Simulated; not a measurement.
{"formula": "CeCoGe2", "space_group": "Cmcm", "property": "phonon-limited electrical resistivity", "method": {"name": "An attempt at harmonic phonons and their coupling to the electrons by linear response in r²SCAN, without spin–orbit coupling, and then at the Boltzmann equation, whose result our own script scales to the converged plasma energy", "program": "dft", "known_error": "In our tests it gave 0.35 to 1.6 times the measured resistivities of 37 compounds, and typically 0.85 times, but no crystal in those tests has f electrons among its bands."}, "notes": ["The remaining notes are on the crystal's structure and ground state.", "r²SCAN leaves the 4f electron of trivalent Ce at the Fermi level, which can make an insulator a metal. A partly filled 4f shell has several states in r²SCAN, and a calculation can end in one that is up to 0.1 eV per atom above the lowest.", "r²SCAN can give a metal moments that are too large, or that the real one lacks, and can choose the wrong order."], "caution": "Some of these results are doubtful; see the notes after them.", "structure": {"cell": {"a": 4.22, "b": 16.799, "c": 4.18}, "sites": [["Ce", "4c", 0, 0.1103, 0.25], ["Co", "4c", 0, 0.3197, 0.25], ["Ge", "4c", 0, 0.4564, 0.25], ["Ge", "4c", 0, 0.7501, 0.25]], "relaxed_in": "r²SCAN", "starting_structure": "a calculated one from the Materials Project"}, "values": {"resistivity_300K_microohm_cm": null}, "ground_state": {"method": "r²SCAN", "program": "dft", "energy_above_hull_meV_per_atom": 0, "magnetic_order": "antiferromagnetic"}, "notes_on_the_results": {"notes": ["No value is given. The ground state has moments, which a run in PBEsol didn't keep, and this calculation is of the crystal without them.", "The run's numbers follow all the same. They may be far off.", "The DFT code relaxed the crystal again in r²SCAN, where its volume is 2.8% smaller. Linear response gave its harmonic phonons and their coupling to the electrons, on a mesh that stands for a supercell 12 Å wide. The electrons' smearing of 0.4 eV, with which the phonons were calculated, can hide a weak charge-density wave. For the sums over the Fermi surface, the phonons and their coupling were interpolated onto a much denser mesh.", "By the Boltzmann equation, phonons give a perfect crystal 45.6 μΩ cm at 300 K, as the inverse of its mean conductivity. It is 30.1 along a, 107 along b and 43.2 along c.", "Carriers, in r²SCAN: a plasma energy of 2.59 eV, 0.96 states per eV per atom at the Fermi level, and a root mean square speed of 0.22 × 10⁶ m/s. The plasma energy is a root mean square over directions. It is 3.16 along a, 1.80 along b and 2.64 along c.", "Scattering: λ = 0.31, and λ_tr = 0.28 with each collision counted by how much it turns the current. Half of λ_tr comes from phonons under 12.7 meV. The lifetime, by Drude's formula, is 15.9 fs.", "In μΩ cm, the resistivity is 1207 λ_tr over the square of the plasma energy in eV, times 0.97 for how fully 300 K excites the phonons, and times 0.93 for the rest: the current favours the states that scatter least, and the bands change within kT of the Fermi level. With only the temperature and the phonons' excitation changed, as in Ziman's formula, it rises by 0.354% per K at 300 K, and falls to 8.31 μΩ cm at 77 K, where that formula errs high. Half of the resistivity at 77 K comes from phonons under 10.9 meV.", "The mean free path, weighted by the current, is 4.19 nm. A square wire 8 nm wide along a, the best of three directions at right angles, would have 43.1 μΩ cm, if its walls scatter every electron diffusely. Wires in other directions may differ: in our two tests on cubic metals, they gave up to 7% more in NiAl, and about twice as much in ReO₃.", "By Drude's formula, the resistivity is scaled from the plasma energy on the Fermi surface's mesh to the converged one. The mean free path isn't scaled, and its change with the mesh isn't given. With an eighth of the points on the mesh for the Fermi surface, the resistivity comes out within 1%, and the wire's differs by 1%. The full mesh's density of states is within 3% of the converged one. The phonons' own mesh wasn't refined. The phonons were calculated directly at none of the wavevectors that would double the primitive cell, so an instability there could be missed.", "Spin fluctuations are left out, and if they are strong here they would add to the resistivity. r²SCAN treats the f electrons of Ce as ordinary band electrons, which is wrong where they are nearly localised. Their repulsion, which is left out, makes them heavier and scatters the carriers, so the real resistivity may be several times higher. Spin–orbit coupling is left out, which may matter with Ce.", "The remaining notes are on the crystal's structure and ground state.", "In its magnetic order, a distortion strains the crystal by up to 0.3% and shifts atoms by up to 0.02 Å, which is averaged out in the structure that is given."]}, "run_times": {"this_property": ["r²SCAN single point, 2 runs (8 atoms): 9 s (64 k-points) and 29 s (576 k-points) on 4 vCPUs (Intel Xeon).", "r²SCAN relaxation (8 atoms, 280 k-points, 6 steps): 10 s on 16 vCPUs (Intel Xeon).", "r²SCAN DFPT electron–phonon coupling with its ground state, Boltzmann resistivity and Eliashberg equations (8 atoms, 405 k-points, 15-point q-mesh, 7,680-point fine k- and q-mesh): 28 min on 60 vCPUs (Intel Xeon).", "Together these used 28 vCPU-hours."]}}